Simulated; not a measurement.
{"formula": "NaOsO3", "space_group": "Pnma", "property": "the elastic constants, and the bulk, shear and Young's moduli", "method": {"name": "small strains, starting from the crystal as relaxed in r²SCAN+D4", "program": "our DFT code", "run_in": "r²SCAN+D4", "as_run": ["Our DFT code strained the relaxed crystal, in r²SCAN+D4."], "in_general": "The cell is strained slightly along each independent direction, its atoms are relaxed, and the elastic constants are read from the stresses, in the ground state's own method and magnetic order. The moduli are Hill's means for a dense polycrystal at 0 K. They say how a perfect crystal gives at first, and nothing of when it yields or breaks. Our DFT code, VASP or ABINIT gives the forces and stresses, and our own scripts fit the constants to them. Outside our DFT code they also relax the atoms, and they correct VASP's stress for its cutoff."}, "notes": ["Our DFT code strained the relaxed crystal, in r²SCAN+D4."], "values": {"bulk_modulus_in_GPa": 169, "shear_modulus_in_GPa": 100, "Young's_modulus_in_GPa": 250}, "structure": {"cell": {"a": 5.367, "b": 7.548, "c": 5.301}, "sites": [["Na", "4c", 0.04, 0.25, 0.4907], ["Os", "4a", 0, 0, 0], ["O", "4c", 0.4863, 0.25, 0.5828], ["O", "8d", 0.208, 0.542, 0.7063]], "relaxed_in": "r²SCAN+D4", "starting_structure": "a calculated one from the Materials Project"}, "notes_on_the_results": {"notes": ["Elastic constants in GPa (atoms relaxed under strains of about 1%, x along a and y in the plane of a and b): C₁₁ = 303, C₁₂ = 75.5, C₁₃ = 153, C₂₂ = 383, C₂₃ = 57.5, C₃₃ = 271, C₄₄ = 73.1, C₅₅ = 158, C₆₆ = 79.9.", "A polycrystal, by Hill's mean: bulk modulus 169 GPa, shear modulus 99.8 GPa, Young's modulus 250 GPa, Poisson's ratio 0.25.", "A scan of these strained cells with the program dftd4 found no sharp step in D4."]}, "run_times": {"this_calculation": ["Our DFT code, r²SCAN+D4 relaxation in a fixed cell for the elastic constants, 7 runs (20 atoms, 240 k-points, spin-polarised): from 30 s to 2.3 min (both of those: 4 steps) on 16 vCPUs, summing to 6.9 min.", "Our DFT code, r²SCAN+D4 single point for the elastic constants (20 atoms, 240 k-points, spin-polarised): 12 s on 16 vCPUs (AMD EPYC).", "dftd4, D4 dispersion coefficients under strain (20 atoms): 2 s on 4 vCPUs (Intel Xeon).", "Together these used 1.9 vCPU-hours."]}}